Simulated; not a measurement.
{"formula": "La2PdGe2", "space_group": "C2/m", "property": "electric field gradients and quadrupole couplings", "method": {"name": "r²SCAN", "program": "our DFT code", "known_error": "In our tests on 74 crystals, 83 quadrupole couplings of various elements lay typically 10% from the measured ones, and within 25% four times in five, though small ones can be far off."}, "notes": ["The gradients are for atoms at rest. Vzz is the tensor's principal value of largest size. A coupling is the size of eQVzz/h, for the isotope's tabulated quadrupole moment Q (Stone, IAEA, INDC(NDS)-0833, 2021). A site's number counts its element's sites in the structure's order.", "The gradient at Pd is what is left of large parts that cancel. In our repeats of gradients over 0.3 × 10²¹ V/m² that passed our other checks, our DFT code's and VASP's sizes differed by over a quarter at 3 of 36 sites of Pd and 12 of 55 of Pt."], "caution": "Some of these results are doubtful; see the notes after them.", "values": {"sites": {"La1": {"Vzz_1e21_V_per_m2": -7.89, "asymmetry": 0.04, "Vzz_axis": "towards a neighbouring Ge", "isotope": "139La", "quadrupole_coupling_size_MHz": 39.3, "highest_NQR_line_MHz": 8.42}, "La2": {"Vzz_1e21_V_per_m2": -5.33, "asymmetry": 0.77, "Vzz_axis": "at 44° to its shortest bond (to Pd)", "isotope": "139La", "quadrupole_coupling_size_MHz": 26.6, "highest_NQR_line_MHz": 5.33}, "Pd": {"Vzz_1e21_V_per_m2": 17.2, "asymmetry": 0.01, "isotope": "105Pd", "quadrupole_coupling_size_MHz": 274, "highest_NQR_line_MHz": 82.3}, "Ge1": {"Vzz_1e21_V_per_m2": 5.89, "asymmetry": 0.49, "isotope": "73Ge", "quadrupole_coupling_size_MHz": 27.9, "highest_NQR_line_MHz": 4.56}, "Ge2": {"Vzz_1e21_V_per_m2": 11.7, "asymmetry": 0.02, "isotope": "73Ge", "quadrupole_coupling_size_MHz": 55.4, "highest_NQR_line_MHz": 9.24}}}, "structure": {"cell": {"a": 11.152, "b": 4.422, "c": 11.366, "beta": 117.81}, "sites": [["La", "4i", 0.0905, 0, 0.3934], ["La", "4i", 0.2948, 0, 0.8565], ["Pd", "4i", 0.4305, 0, 0.1854], ["Ge", "4i", 0.0304, 0, 0.9078], ["Ge", "4i", 0.3787, 0, 0.3903]], "relaxed_in": "r²SCAN", "starting_structure": "a calculated one from the Alexandria database"}, "ground_state": {"method": "r²SCAN", "program": "our DFT code", "energy_above_hull_meV_per_atom": 5, "magnetic_order": "none"}, "notes_on_the_results": {"notes": ["At Pd, Ge1 and Ge2, a coarser mesh of k-points may change the gradient by up to a quarter, or by 0.04 × 10²¹ V/m² where it is small."]}, "run_times": {"this_property": ["Our DFT code, r²SCAN single point with electric field gradients, 2 runs (10 atoms): 33 s (960 k-points) and 56 s (1,680 k-points) on 16 vCPUs (AMD EPYC)."]}}